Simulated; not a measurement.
{"formula": "NaAlSiO4", "space_group": "Pca2_1", "property": "point defect", "of": {"defect": "Al on Si's site", "site": ["Si", "4a", 0.2225, 0.0468, 0.3741]}, "method": {"name": "HSE06 supercell at one k-point, with the atoms held where r²SCAN left them after a search in PBEsol, and corrected for its size", "program": "VASP 6.6.1, with our DFT code for the band gap and the permittivities, and pydefect 0.10.1 for the correction"}, "notes": ["Charges from +1 to −1 were calculated, in a supercell of 112 atoms whose images lie 10.3 Å apart. There, at one mean-value k-point, away from Γ, VASP relaxed twelve defect structures with PBEsol, and then, with r²SCAN, the best at each charge that the defect held. A relaxation stops, often at its first step in the second functional, once it is predicted to gain under 4 meV more in the first or 8 meV in the second, and that gain is counted. One that runs out of steps may have up to 50 meV left. The size correction (after Kumagai and Oba) uses a static permittivity of 4.6 to 5.6 by axis. Of two sites it is on the one that is lowest at a charge of −1, by 0.06 eV in PBEsol. Its other charges were started only there, and on another site its levels may differ.", "The remaining notes are on the crystal's structure and ground state.", "The gap in r²SCAN is typically 20 to 30% too narrow, by our tests."], "caution": "Some of these results are doubtful; see the notes after them.", "values": {"stable_charges": null, "transition_levels": null}, "structure": {"cell": {"a": 10.259, "b": 5.16, "c": 13.999}, "sites": [["Na", "4a", 0.0243, 0.0487, 0], ["Na", "4a", 0.2123, 0.5582, 0.2476], ["Al", "4a", 0.0274, 0.9404, 0.7491], ["Al", "4a", 0.2203, 0.5472, -0.003], ["Si", "4a", 0.0312, 0.4412, 0.6224], ["Si", "4a", 0.2225, 0.0468, 0.3741], ["O", "4a", 0.0024, 0.856, 0.1515], ["O", "4a", -0.0075, 0.6241, 0.7124], ["O", "4a", 0.0575, 0.4882, 0.0296], ["O", "4a", 0.0708, 0.9875, 0.3482], ["O", "4a", 0.1837, 0.483, 0.5975], ["O", "4a", 0.1908, 0.9628, 0.7825], ["O", "4a", 0.2632, 0.8754, 0.4667], ["O", "4a", 0.2444, 0.3517, 0.3979]], "relaxed_in": "r²SCAN", "starting_structure": "a measured one from the Crystallography Open Database"}, "ground_state": {"method": "r²SCAN", "program": "our DFT code", "energy_above_hull_meV_per_atom": 0, "magnetic_order": "none"}, "notes_on_the_results": {"notes": ["VASP then ran HSE06 on three of the defect's structures and on the perfect cell, with the atoms held. Those are the states that were stable in r²SCAN or might become so, and the hybrid hasn't tested any other charge. The valence-band top is the perfect cell's highest level, moved by r²SCAN's step from its k-point to the true top, and the gap of 6.5 eV is HSE06's by our DFT code.", "Its levels in HSE06 aren't settled, since not every run finished soundly.", "Counting from the valence-band top, the study from r²SCAN's energies, in the same gap, has (0/−1) at 1.78 eV.", "These further numbers aren't settled. By HSE06's own states, at 0 and −1, (0/−1) lies 1.58 eV above the valence-band top."], "on_the_method": {"known_error": "This sort of defect wasn't checked systematically, but donors' levels deeper than 0.1 eV were 0.3 eV from measured ones on average, and anion vacancies' 0.5 eV."}}, "run_times": {"this_property": ["Our DFT code, r²SCAN single point (56 atoms, 16 k-points): 35 s on 4 vCPUs (AMD EPYC).", "Our DFT code, HSE06 single point (56 atoms, 8 k-points): 2.1 min on 32 vCPUs (AMD EPYC).", "Our DFT code, r²SCAN single point with band energies (56 atoms, 32 k-points, bands at 4 k-points): 24 s on 16 vCPUs (AMD EPYC).", "Our DFT code, r²SCAN DFPT Γ-point phonons, permittivity and Born charges with their ground state (56 atoms, 16 k-points, further k-points of its own for the field's response): 3.6 min on 16 vCPUs (AMD EPYC).", "pydefect, finite-size charge corrections, 12 runs: 2 to 4 s each on 4 vCPUs, summing to 33 s.", "Its runs, timed or not, include those on the perfect crystal, and the semilocal search for the defect's structures."]}}